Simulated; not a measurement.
{"formula": "Fe6ZnAl", "space_group": "Amm2", "property": "magnetic moments under pressure", "method": {"name": "r²SCAN, from cells of slightly less and more volume with the shape and atoms relaxed, at 0 K", "program": "dft", "known_error": "In our tests of r²SCAN on three strongly magnetic metals, the net moment's fall with pressure was within 12% of the measured one in two of them, but three times too small in YFe₂, and in 29 crystals whose d ln m/d ln V was 1 or more, another meta-GGA found no magnetic order in half, and typically differed by a factor of two in the rest."}, "notes": ["The remaining notes are on the crystal's structure and ground state.", "r²SCAN puts the magnetic metals Cr, Fe and Co too low in energy beside many of their compounds, so one that has been made can seem unstable, most of all where that element is among its competing phases.", "r²SCAN can give a metal moments that are too large, or that the real one lacks, and can choose the wrong order."], "structure": {"cell": {"a": 4.17, "b": 5.505, "c": 8.499}, "sites": [["Fe", "2a", 0, 0, 0], ["Fe", "2b", 0.5, 0, 0.2763], ["Fe", "4d", 0, 0.2409, 0.2471], ["Fe", "4e", 0.5, 0.2449, 0.0326], ["Zn", "2a", 0, 0, 0.4964], ["Al", "2b", 0.5, 0, 0.785]], "relaxed_in": "r²SCAN", "starting_structure": "a calculated one from the Alexandria database"}, "values": {"log_moment_slope_with_log_volume": 0.6, "hydrostatic_bulk_modulus_GPa": 152}, "ground_state": {"method": "r²SCAN", "program": "dft", "energy_above_hull_meV_per_atom": 43, "magnetic_order": "ferromagnetic"}, "notes_on_the_results": {"notes": ["With 2% less and more volume (steps of 0.02 in ln V), and the shape and atoms relaxed, in the same magnetic order, the pressure changes by +3.16 and −2.93 GPa, which is a bulk modulus of 152 GPa. Each 1% of volume changes a by 0.35%, b by 0.28% and c by 0.37%.", "The integral of the spin density's size, which is 2.20 μB per atom, changes by −1.23% when squeezed and by +1.17% when stretched, so d ln m/d ln V is 0.60. The net moment changes by −0.169 and +0.154 μB per formula unit."]}, "run_times": {"this_property": ["r²SCAN relaxation in a fixed cell, 8 runs (8 atoms, 864 k-points, spin-polarised): from 20 s (2 steps) to 84 s (4 steps) on 16 vCPUs, summing to 5.1 min."]}}